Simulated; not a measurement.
{"formula": "LiUO2(AsO4)", "space_group": "P-1", "property": "band gap", "method": {"name": "HSE06, without phonons or spin–orbit coupling, but for the values that name the coupling", "program": "dft", "known_error": ""}, "notes": ["The change that spin–orbit coupling makes to the gap is from HSE06 made self-consistent with it.", "HSE06's band edges weren't searched for again with the coupling, so its gap with that may really be narrower.", "Coordinates of k are in the reciprocal axes of the conventional cell."], "caution": "The crystal's structure or ground state is in some doubt; see the notes after the results.", "values": {"band_gap_eV": 4.55, "gap_type": "direct", "valence_top_at": "zone-boundary point k = (0.5, 0, 0.5)", "conduction_bottom_at": "zone-boundary point k = (0.5, 0, 0.5)", "least_direct_gap_eV": 4.55, "band_gap_with_spin_orbit_eV": 4.28, "least_direct_gap_with_spin_orbit_eV": 4.28}, "structure": {"cell": {"a": 5.13, "b": 10.116, "c": 11.156, "alpha": 65.22, "beta": 76.4, "gamma": 75.86}, "sites": [["Li", "2i", 0.0422, 0.4077, 0.208], ["Li", "2i", 0.0447, 0.8793, 0.267], ["U", "2i", -0.0017, 0.2212, 0.0198], ["U", "2i", 0.482, 0.2974, 0.4835], ["As", "2i", 0.432, 0.6071, 0.2301], ["As", "2i", 0.4337, 0.0837, 0.2832], ["O", "2i", 0.1573, 0.2726, 0.5878], ["O", "2i", 0.1894, 0.6826, 0.6168], ["O", "2i", 0.2157, 0.7583, 0.1514], ["O", "2i", 0.2259, 0.6192, 0.9646], ["O", "2i", 0.2275, 0.064, 0.0055], ["O", "2i", 0.2301, 0.2153, 0.1754], ["O", "2i", 0.2423, 0.9395, 0.7956], ["O", "2i", 0.2495, 0.3906, 0.8556], ["O", "2i", 0.3218, 0.4484, 0.2697], ["O", "2i", 0.3225, 0.9196, 0.3469], ["O", "2i", 0.4224, 0.1408, 0.4054], ["O", "2i", 0.4341, 0.5943, 0.3861]], "relaxed_in": "r²SCAN", "starting_structure": "a calculated one from the Materials Project"}, "ground_state": {"method": "r²SCAN", "program": "dft", "energy_above_hull_meV_per_atom": 0, "band_gap_eV": 2.68, "band_gap_with_spin_orbit_eV": 2.39, "magnetic_order": "none"}, "notes_on_the_results": {"notes": ["A uranyl group also absorbs light from about 2.5 eV (Skrodzki et al., 2018, Sci. Rep. 8, 11629), by an excitation within the group, which a band gap leaves out.", "The remaining notes are on the crystal's structure and ground state.", "The ground state's band edges weren't searched for again with spin–orbit coupling, so its gap with that may be too wide."]}, "run_times": {"this_property": ["HSE06 single point with band energies (36 atoms, 24 k-points, bands at 4 k-points): 6.4 min on 32 vCPUs (AMD EPYC).", "HSE06 single point (36 atoms, 12 k-points): 3.0 min on 16 vCPUs (AMD EPYC).", "HSE06+SOC single point (36 atoms, 12 k-points): 22 min on 32 vCPUs (AMD EPYC).", "Together these used 16 vCPU-hours."]}}